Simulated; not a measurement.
{"material": "Be(0001) on MoB₂(01−12) (rhombohedral MoB₂ structure)", "family": "metal films on borides", "design": {"metal": "Be(0001)", "substrate": "MoB2(01-12)"}, "interface": "Be(0001) on MoB₂(01−12) (rhombohedral MoB₂ structure)", "metal_structure": "hcp", "model": "A clean film on a clean face, at 0 K. It is strained to a common cell with at least six of its atoms to a layer, and never to a smaller one or a multiple of that, even where the two lattices match, so it usually meets the face at many different sites. The work of adhesion is the work to part them, or twice the metal's surface energy if that is less. The contact angle follows from it by the Young–Dupré equation.", "method": "r²SCAN+rVV10 with PAW at 450 eV, in the DFT code. The learned potential PET-MAD searched for the face's reconstruction and the film's placing, and DFT relaxed the lowest that it found, with the ceramic's lower half held and the film's outer layers rigid. There is no dipole correction. Each material's crystal and surface energy, and an insulator's band edges, were calculated once beforehand, and aren't among this design's timed runs.", "check_against_measurements": {"summary": "The work of adhesion was compared with published wetting, mostly read at second hand (Samsonov 1973, Passerone 2006 and 2007, and others). Nearly all is of liquid drops, whose works were divided by 0.78, the median ratio of the liquids' measured tensions to the calculated surface energies. On 18 pairs, changes were 1.21 J/m² off, against 1.36 for predicting none. All 18 were calculated to wet fully, though 13 were measured at over 90°, perhaps on oxidised faces. Each value is then twice the metal's surface energy, whatever the substrate. With one disputed pair, Cu on TiB₂, the method is no better than predicting no change. The height is unchecked. Those pairs are all on TiB₂, ZrB₂ and HfB₂, so the other borides are unchecked, as are films of Sb, Bi and compounds.", "properties": {"work of adhesion": {"bar": "missed, with an error in a change of 1.21 J/m² where at most 0.45 was allowed, and 55% of signs right where 80% were needed", "least_change_taken_as_resolved": "1.3 J/m²"}}}, "work_of_adhesion_J_per_m2": 3.09, "work_to_part_J_per_m2": 3.09, "work_to_part_before_sides_relax_J_per_m2": 3.96, "work_to_part_by_PET_MAD_J_per_m2": 2.49, "given_back_as_sides_relax_J_per_m2": {"film": 0.51, "ceramic": 0.36}, "contact_angle_degrees": 57, "metal_surface_energy_J_per_m2": 1.99, "ceramic_surface_energy_mean_of_both_faces_J_per_m2": 3.27, "first_layer_above_highest_ceramic_atom_angstrom": 1.64, "first_layer_to_nearest_ceramic_atom": {"Be–Mo": {"least_angstrom": 2.2, "mean_angstrom": 2.65, "film_atoms": 10, "film_atoms_near_the_least": 6, "near_means_within_angstrom": 0.35}, "Be–B": {"least_angstrom": 2.01, "mean_angstrom": 2.37, "film_atoms": 10, "film_atoms_near_the_least": 7, "near_means_within_angstrom": 0.35}}, "in_the_top_angstrom_of_a_cell_of_the_bare_face": "1 Mo and 4 B", "area_angstrom2": 43.1, "film_principal_strains": [0.0227, -0.0469], "angle_as_laid_between_film_shortest_in_plane_bond_and_face_shortest_repeat_degrees": 18.8, "k_mesh": [5, 4, 1], "crystals": ["MoB₂ is indexed in R-3m, with a = 3.010 Å, c = 20.848 Å, as DFT relaxed it. It started from the Materials Project's entry mp-2331, which PET-MAD relaxed first."], "structure_relaxed_by_PET_MAD": {"cell_angstrom": [[-6.019, 0.0, 0.0], [-3.01, -7.163, 0.0], [0.0, 0.0, 27.223]], "elements": ["Mo", "Mo", "B", "B", "B", "B", "B", "B", "B", "B", "Mo", "Mo", "Mo", "Mo", "B", "B", "B", "B", "B", "B", "B", "B", "Mo", "Mo", "Mo", "Mo", "B", "B", "B", "B", "B", "B", "B", "B", "Mo", "Mo", "Mo", "Mo", "B", "B", "B", "B", "B", "B", "B", "B", "Mo", "Mo", "Be", "Be", "Be", "Be", "Be", "Be", "Be", "Be", "Be", "Be", "Be", "Be", "Be", "Be", "Be", "Be", "Be", "Be", "Be", "Be", "Be", "Be", "Be", "Be", "Be", "Be", "Be", "Be", "Be", "Be", "Be", "Be", "Be", "Be", "Be", "Be", "Be", "Be", "Be", "Be"], "positions_angstrom": [[-4.514, -0.829, 5.5], [-1.504, -0.829, 5.5], [-6.019, -6.338, 5.688], [-3.009, -6.338, 5.688], [-4.514, -2.953, 6.178], [-1.504, -2.953, 6.178], [-6.018, -2.216, 6.463], [-3.009, -2.216, 6.463], [-4.514, -5.964, 6.361], [-7.524, -5.964, 6.361], [-6.019, -4.379, 7.095], [-3.009, -4.379, 7.095], [-6.019, -0.249, 7.822], [-3.009, -0.249, 7.822], [-4.514, -5.731, 8.251], [-7.524, -5.731, 8.251], [-6.019, -2.383, 8.394], [-3.009, -2.383, 8.394], [-4.514, -1.586, 9.05], [-1.505, -1.586, 9.05], [-6.019, -5.473, 9.107], [-3.009, -5.473, 9.107], [-4.514, -3.739, 9.582], [-7.524, -3.739, 9.582], [-4.512, -6.772, 10.386], [-7.524, -6.773, 10.387], [-6.02, -5.064, 10.833], [-3.007, -5.066, 10.838], [-4.514, -1.783, 10.889], [-1.504, -1.78, 10.9], [-6.019, -0.954, 11.563], [-3.015, -0.952, 11.563], [-4.51, -4.808, 11.683], [-7.523, -4.8, 11.689], [-6.016, -3.105, 12.113], [-3.009, -3.107, 12.115], [-6.02, -6.141, 12.875], [-2.995, -6.156, 12.9], [-4.497, -4.54, 13.462], [-7.51, -4.484, 13.462], [-6.011, -1.149, 13.401], [-3.03, -1.129, 13.41], [-4.538, -0.354, 14.052], [-1.517, -0.345, 13.941], [-6.015, -4.301, 14.358], [-2.97, -4.265, 14.324], [-4.506, -2.547, 14.414], [-1.504, -2.434, 14.549], [-9.982, -4.967, 16.084], [-7.848, -4.292, 16.263], [-5.796, -3.556, 16.256], [-9.496, -2.832, 16.462], [-10.324, -7.247, 16.127], [-8.215, -6.447, 16.031], [-12.093, -5.754, 16.073], [-10.492, -9.353, 16.736], [-8.53, -8.594, 16.282], [-12.406, -7.94, 15.802], [-10.857, -6.011, 18.001], [-8.75, -5.3, 18.045], [-6.619, -4.594, 18.088], [-10.522, -3.885, 18.143], [-11.209, -8.142, 18.179], [-9.085, -7.474, 18.003], [-6.949, -6.754, 17.987], [-8.434, -3.178, 18.236], [-9.25, -9.638, 18.252], [-13.247, -8.879, 18.19], [-9.987, -5.044, 19.938], [-7.88, -4.328, 19.938], [-5.773, -3.611, 19.938], [-9.686, -2.895, 19.938], [-10.288, -7.193, 19.938], [-8.181, -6.477, 19.938], [-12.094, -5.76, 19.938], [-10.589, -9.342, 19.938], [-8.482, -8.626, 19.938], [-12.394, -7.909, 19.938], [-10.789, -5.999, 21.723], [-8.683, -5.283, 21.723], [-6.576, -4.566, 21.723], [-10.488, -3.85, 21.723], [-11.09, -8.148, 21.723], [-8.984, -7.432, 21.723], [-6.877, -6.715, 21.723], [-8.382, -3.134, 21.723], [-9.284, -9.581, 21.723], [-13.197, -8.864, 21.723]]}, "structure_relaxed_by_DFT": {"cell_angstrom": [[-6.019, 0.0, 0.0], [-3.01, -7.163, 0.0], [0.0, 0.0, 27.223]], "elements": ["Mo", "Mo", "B", "B", "B", "B", "B", "B", "B", "B", "Mo", "Mo", "Mo", "Mo", "B", "B", "B", "B", "B", "B", "B", "B", "Mo", "Mo", "Mo", "Mo", "B", "B", "B", "B", "B", "B", "B", "B", "Mo", "Mo", "Mo", "Mo", "B", "B", "B", "B", "B", "B", "B", "B", "Mo", "Mo", "Be", "Be", "Be", "Be", "Be", "Be", "Be", "Be", "Be", "Be", "Be", "Be", "Be", "Be", "Be", "Be", "Be", "Be", "Be", "Be", "Be", "Be", "Be", "Be", "Be", "Be", "Be", "Be", "Be", "Be", "Be", "Be", "Be", "Be", "Be", "Be", "Be", "Be", "Be", "Be"], "positions_angstrom": [[-4.514, -0.829, 5.5], [-1.504, -0.829, 5.5], [-6.019, -6.338, 5.688], [-3.009, -6.338, 5.688], [-4.514, -2.953, 6.178], [-1.504, -2.953, 6.178], [-6.018, -2.216, 6.463], [-3.009, -2.216, 6.463], [-4.514, -5.964, 6.361], [-7.524, -5.964, 6.361], [-6.019, -4.379, 7.095], [-3.009, -4.379, 7.095], [-6.019, -0.249, 7.822], [-3.009, -0.249, 7.822], [-4.514, -5.731, 8.251], [-7.524, -5.731, 8.251], [-6.019, -2.383, 8.394], [-3.009, -2.383, 8.394], [-4.514, -1.586, 9.05], [-1.505, -1.586, 9.05], [-6.019, -5.473, 9.107], [-3.009, -5.473, 9.107], [-4.514, -3.739, 9.582], [-7.524, -3.739, 9.582], [-4.508, -6.778, 10.396], [-7.526, -6.78, 10.393], [-6.015, -5.061, 10.819], [-3.006, -5.06, 10.821], [-4.516, -1.776, 10.878], [-1.502, -1.775, 10.883], [-6.017, -0.976, 11.563], [-3.009, -0.967, 11.559], [-4.508, -4.797, 11.678], [-7.521, -4.788, 11.673], [-6.014, -3.106, 12.114], [-3.003, -3.107, 12.116], [-6.025, -6.117, 12.858], [-2.989, -6.138, 12.895], [-4.491, -4.526, 13.452], [-7.509, -4.472, 13.444], [-6.007, -1.16, 13.39], [-3.033, -1.117, 13.4], [-4.54, -0.346, 14.062], [-1.516, -0.342, 13.95], [-6.017, -4.321, 14.364], [-2.958, -4.271, 14.329], [-4.506, -2.55, 14.426], [-1.511, -2.435, 14.541], [-9.996, -4.992, 16.017], [-7.874, -4.31, 16.222], [-5.811, -3.574, 16.221], [-9.5, -2.832, 16.462], [-10.328, -7.276, 16.089], [-8.251, -6.456, 15.931], [-12.123, -5.759, 15.993], [-10.475, -9.376, 16.724], [-8.512, -8.601, 16.297], [-12.432, -7.939, 15.855], [-10.879, -6.03, 17.967], [-8.767, -5.307, 18.019], [-6.622, -4.599, 18.06], [-10.536, -3.9, 18.113], [-11.233, -8.171, 18.154], [-9.105, -7.494, 17.974], [-6.965, -6.761, 17.948], [-8.436, -3.197, 18.218], [-9.254, -9.652, 18.248], [-13.268, -8.875, 18.158], [-10.0, -5.055, 19.931], [-7.893, -4.339, 19.931], [-5.786, -3.623, 19.931], [-9.699, -2.906, 19.931], [-10.301, -7.204, 19.931], [-8.194, -6.488, 19.931], [-12.107, -5.772, 19.931], [-10.602, -9.353, 19.931], [-8.495, -8.637, 19.931], [-12.408, -7.921, 19.931], [-10.802, -6.01, 21.716], [-8.696, -5.294, 21.716], [-6.589, -4.578, 21.716], [-10.502, -3.861, 21.716], [-11.104, -8.159, 21.716], [-8.997, -7.443, 21.716], [-6.89, -6.727, 21.716], [-8.395, -3.145, 21.716], [-9.298, -9.592, 21.716], [-13.21, -8.876, 21.716]]}, "run_times": ["search of a film's placings with PET-MAD (88 atoms): 78 s on 16 vCPUs (AMD EPYC).", "r²SCAN+rVV10 relaxation of a slab, 5 runs (40 to 88 atoms): 51 to 326 s each on 16 vCPUs (Intel Xeon)."]}